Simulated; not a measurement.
{"formula": "YVO3", "space_group": "P6_3cm", "property": "phonon spectrum", "method": {"name": "harmonic phonons by finite displacements in r²SCAN+U", "program": "The DFT code for the forces and phonopy 4.13 for the interpolation, with our own scripts for the force constants and sums", "known_error": "In our tests of r²SCAN on magnetic insulators, mostly with a U, the highest optical frequency at Γ, without any longitudinal shift, was typically 1% from the measured one and at worst 35% (17 crystals), and the entropy, which lacks the spins' part, up to 22% too low (4)."}, "notes": ["The force constants are from frozen waves at 6 distinct wavevectors, on a superlattice that is at least 12 Å across.", "Its magnetic state has less symmetry than its space group, as has any distortion that comes with it, which can split modes, and where it makes two kinds of one named point, the softer is listed.", "The LO–TO splitting is from Born charges and ε∞ found by perturbation theory with PBEsol+U, on the crystal as relaxed in PBEsol+U, with a U of 2.4 eV on V, so the longitudinal modes and the highest frequency are less sure than the rest.", "The sums over the modes are given whether or not the crystal survives to each temperature, and leave out anharmonicity, thermal expansion and the spins' part.", "An instability between the calculated wavevectors could be missed, as could a weak one to a uniform strain.", "The Debye temperature is that of a Debye spectrum with the same mean frequency, and can lie far from the usual one, which rests on the sound waves.", "The dispersion's lines are in the reciprocal axes of the conventional cell, and run from Γ up to the wave that doubles the primitive cell. A point with * is interpolated, which is least sure for the lowest branches, and can make a real mode imaginary. At ζ = 0 the longitudinal modes have their shift for that direction. The moments make some equivalent directions unlike. Each line is only one of those, and its indices don't say which.", "The remaining notes are on the crystal's structure and ground state.", "In our tests on oxides, the gap in r²SCAN with a U missed measured ones by 0.5 eV on average, and was about as often too wide as too narrow.", "r²SCAN+U can choose the wrong magnetic order, or give one to a crystal that really has none."], "caution": "The crystal's structure or ground state is in some doubt; see the notes after the results.", "values": {"has_imaginary_modes": false, "highest_frequency_cm-1": 758, "optical_frequencies_at_gamma_cm-1": [90, 90, 125, 126, 126, 137, 139, 151, 151, 155, 175, 178, 185, 186, 199, 208, 208, 210, 214, 215, 225, 227, 232, 233, 258, 264, 269, 281, 285, 291, 291, 296, 297, 303, 306, 308, 311, 316, 316, 320, 322, 322, 327, 336, 338, 348, 350, 359, 360, 374, 377, 377, 378, 383, 384, 398, 398, 406, 409, 409, 416, 418, 421, 434, 434, 438, 445, 449, 469, 471, 476, 477, 521, 524, 524, 526, 527, 529, 529, 542, 579, 579, 610, 611, 647, 671, 756], "frequencies_at_zone_boundary_cm-1": {"A": [56, 56, 56, 56, 109, 109, 132, 132, 142, 142, 142, 142, 147, 147, 181, 181, 184, 184, 212, 212, 214, 214, 225, 225, 226, 226, 258, 258, 275, 275, 286, 286, 291, 291, 297, 297, 310, 310, 311, 311, 312, 312, 316, 316, 325, 325, 338, 338, 346, 346, 359, 359, 372, 372, 381, 381, 395, 395, 399, 399, 406, 406, 408, 408, 425, 425, 431, 431, 449, 449, 470, 470, 473, 473, 522, 522, 525, 525, 526, 526, 529, 529, 579, 579, 610, 610, 641, 641, 757, 757], "M": [109, 111, 111, 114, 127, 130, 135, 137, 141, 143, 149, 149, 155, 163, 164, 169, 172, 182, 183, 186, 193, 195, 218, 230, 230, 234, 247, 248, 255, 262, 266, 269, 271, 277, 288, 304, 306, 309, 312, 320, 322, 325, 326, 330, 332, 336, 339, 344, 346, 348, 352, 354, 357, 370, 371, 377, 382, 386, 394, 396, 400, 414, 415, 426, 426, 437, 439, 446, 447, 454, 456, 460, 473, 474, 479, 482, 487, 527, 536, 557, 564, 567, 577, 602, 609, 614, 632, 640, 650, 671], "L": [116, 116, 119, 120, 120, 121, 124, 124, 137, 138, 140, 140, 171, 172, 174, 174, 180, 181, 193, 194, 196, 197, 220, 221, 230, 232, 233, 234, 263, 266, 271, 272, 276, 277, 294, 296, 300, 304, 309, 311, 314, 317, 320, 323, 329, 333, 336, 344, 358, 365, 367, 371, 373, 373, 377, 383, 384, 388, 391, 393, 403, 404, 410, 412, 418, 419, 427, 432, 447, 448, 460, 462, 477, 478, 481, 483, 501, 503, 552, 556, 570, 573, 586, 595, 605, 614, 640, 647, 651, 655]}, "dispersion_cm-1": {"(ζ, 0, 0)": {"ζ = 0": [0, 0, 0, 90, 90, 125, 125, 126, 137, 139, 151, 151, 155, 175, 178, 185, 186, 199, 208, 208, 210, 214, 215, 225, 227, 232, 233, 258, 264, 269, 281, 285, 291, 292, 297, 297, 303, 306, 311, 315, 316, 317, 320, 322, 325, 333, 336, 347, 348, 359, 360, 372, 375, 377, 377, 380, 384, 398, 398, 404, 406, 409, 416, 417, 420, 434, 434, 438, 445, 449, 469, 470, 475, 477, 521, 522, 524, 525, 527, 528, 529, 542, 564, 579, 581, 610, 611, 647, 671, 756], "ζ = 1/4*": [56, 65, 105, 107, 109, 129, 132, 138, 139, 148, 149, 153, 156, 160, 168, 173, 184, 185, 194, 198, 203, 207, 215, 218, 228, 233, 240, 256, 260, 266, 269, 274, 284, 287, 290, 301, 304, 306, 308, 314, 317, 323, 325, 328, 332, 334, 341, 343, 346, 350, 356, 360, 367, 372, 378, 384, 387, 392, 394, 397, 403, 408, 414, 422, 426, 429, 436, 439, 455, 459, 462, 468, 469, 471, 492, 497, 500, 525, 539, 550, 552, 564, 567, 589, 594, 617, 620, 630, 660, 720], "ζ = 1/2": [109, 110, 111, 115, 127, 130, 135, 136, 141, 143, 150, 150, 155, 164, 165, 169, 172, 182, 183, 186, 194, 195, 217, 228, 233, 237, 246, 247, 256, 264, 266, 269, 272, 277, 288, 302, 304, 307, 312, 315, 323, 326, 326, 329, 330, 335, 338, 339, 345, 350, 353, 356, 358, 372, 374, 380, 382, 386, 392, 396, 400, 412, 415, 424, 428, 435, 439, 444, 447, 452, 457, 461, 472, 477, 478, 482, 488, 527, 536, 558, 562, 568, 576, 601, 606, 615, 633, 637, 658, 667]}, "(ζ, ζ, 0)": {"ζ = 0": [0, 0, 0, 90, 90, 125, 125, 126, 137, 139, 151, 151, 155, 175, 178, 185, 186, 199, 208, 208, 210, 214, 215, 225, 227, 232, 233, 258, 264, 269, 281, 285, 291, 291, 297, 297, 303, 306, 311, 315, 316, 318, 320, 322, 322, 333, 336, 347, 348, 359, 360, 373, 376, 377, 377, 381, 384, 398, 398, 404, 406, 409, 416, 418, 420, 434, 434, 438, 445, 449, 469, 470, 475, 477, 521, 522, 524, 525, 527, 528, 529, 542, 564, 579, 581, 610, 611, 647, 671, 756], "ζ = 1/3*": [103, 108, 109, 122, 123, 127, 130, 135, 135, 141, 152, 152, 153, 154, 164, 176, 177, 179, 184, 187, 188, 217, 219, 219, 237, 249, 251, 254, 255, 257, 266, 266, 278, 278, 282, 291, 310, 315, 317, 317, 319, 321, 322, 328, 330, 332, 337, 339, 346, 352, 355, 360, 362, 367, 370, 378, 379, 383, 392, 395, 405, 408, 421, 426, 427, 435, 439, 441, 449, 453, 453, 454, 468, 478, 480, 486, 486, 506, 550, 552, 554, 574, 578, 609, 621, 625, 628, 634, 650, 656], "ζ = 1/2": [109, 111, 111, 114, 127, 130, 135, 137, 141, 143, 149, 149, 155, 163, 164, 169, 172, 182, 183, 186, 193, 195, 218, 230, 230, 234, 247, 248, 255, 262, 266, 269, 271, 277, 288, 304, 306, 309, 312, 320, 322, 325, 326, 330, 332, 336, 339, 344, 346, 348, 352, 354, 357, 370, 371, 377, 382, 386, 394, 396, 400, 414, 415, 426, 426, 437, 439, 446, 447, 454, 456, 460, 473, 474, 479, 482, 487, 527, 536, 557, 564, 567, 577, 602, 609, 614, 632, 640, 650, 671]}, "(0, 0, ζ)": {"ζ = 0": [0, 0, 0, 90, 90, 125, 125, 126, 137, 139, 151, 151, 156, 175, 178, 185, 186, 199, 208, 208, 210, 214, 215, 225, 227, 232, 233, 264, 264, 281, 285, 288, 291, 291, 296, 297, 306, 308, 311, 313, 316, 316, 320, 322, 322, 327, 336, 338, 348, 351, 359, 360, 374, 377, 377, 378, 383, 384, 398, 398, 406, 409, 409, 418, 420, 421, 434, 437, 444, 449, 469, 471, 476, 477, 520, 521, 524, 524, 526, 527, 529, 529, 579, 579, 610, 611, 631, 647, 746, 756], "ζ = 1/4*": [29, 29, 56, 79, 79, 127, 132, 132, 137, 139, 149, 149, 153, 160, 177, 179, 185, 186, 210, 210, 214, 214, 224, 226, 230, 230, 240, 263, 267, 282, 282, 288, 291, 291, 297, 297, 307, 309, 311, 312, 316, 316, 316, 319, 323, 326, 336, 338, 347, 348, 359, 360, 373, 374, 380, 383, 383, 387, 401, 402, 405, 408, 410, 412, 420, 423, 433, 435, 447, 449, 469, 470, 474, 475, 521, 523, 524, 525, 526, 527, 528, 529, 579, 579, 610, 611, 635, 645, 750, 758], "ζ = 1/2": [56, 56, 56, 56, 109, 109, 132, 132, 142, 142, 142, 142, 147, 147, 181, 181, 184, 184, 212, 212, 214, 214, 225, 225, 226, 226, 258, 258, 275, 275, 286, 286, 291, 291, 297, 297, 310, 310, 311, 311, 312, 312, 316, 316, 325, 325, 338, 338, 346, 346, 359, 359, 372, 372, 381, 381, 395, 395, 399, 399, 406, 406, 408, 408, 425, 425, 431, 431, 449, 449, 470, 470, 473, 473, 522, 522, 525, 525, 526, 526, 529, 529, 579, 579, 610, 610, 641, 641, 757, 757]}}, "density_of_states": {"bin_width_cm-1": 40, "percent_of_modes": [0, 1, 3, 10, 9, 6, 7, 10, 10, 11, 9, 7, 4, 3, 4, 4, 2, 1, 0]}, "mean_frequency_cm-1": 340, "mean_frequency_by_element_cm-1": {"Y": 198, "V": 265, "O": 412}, "debye_temperature_of_the_mean_frequency_K": 653, "widest_gap_cm-1": 0, "zero_point_energy_meV_per_atom": 63.3, "vibrational_free_energy_meV_per_atom": {"50 K": 63, "100 K": 62, "200 K": 54, "298 K": 39, "600 K": -45, "1000 K": -212}, "vibrational_entropy_J_per_K_mol_atoms": {"50 K": 0.7, "100 K": 3.6, "200 K": 11.4, "298 K": 18.5, "600 K": 33.7, "1000 K": 46.0}, "isochoric_heat_capacity_J_per_K_mol_atoms": {"50 K": 1.9, "100 K": 7.1, "200 K": 15.6, "298 K": 19.6, "600 K": 23.4, "1000 K": 24.4}, "isochoric_specific_heat_at_298_K_J_per_g_K": 0.523, "mean_on_site_force_constant_N_per_m": {"Y": 250, "V": 259, "O": 175}, "rms_displacement_along_one_axis_at_298_K_Å": {"Y": 0.062, "V": 0.066, "O": 0.074}, "rms_displacement_along_one_axis_at_0_K_Å": {"Y": 0.034, "V": 0.04, "O": 0.054}, "rms_displacement_by_axis_at_298_K_Å": {"Y": {"c": 0.066, "perpendicular to c": 0.06}, "V": {"c": 0.055, "perpendicular to c": 0.071}, "O": {"c": 0.07, "perpendicular to c": 0.076}}}, "structure": {"cell": {"a": 6.054, "c": 11.922}, "sites": [["Y", "2a", 0, 0, 0], ["Y", "4b", "1/3", "2/3", 0.0455], ["V", "6c", 0.3353, 0, 0.2768], ["O", "2a", 0, 0, 0.2927], ["O", "4b", "1/3", "2/3", 0.2497], ["O", "6c", 0.3048, 0, 0.1071], ["O", "6c", 0.3624, 0, 0.4343]], "relaxed_in": "r²SCAN+U (U = 1 eV on V)", "starting_structure": "a calculated one from the Alexandria database"}, "ground_state": {"method": "r²SCAN+U", "program": "dft", "energy_above_hull_meV_per_atom": 112, "magnetic_order": "antiferromagnetic", "kind_of_order_is_decided_in_this_method": false}, "notes_on_the_results": {"notes": ["The optical frequencies at Γ are without the shift of the longitudinal modes, which takes none above the highest.", "The zone's boundary is listed only where a wave doubles the cell. The softest mode there has 53% of its kinetic energy on Y, 24% on V and 23% on O, and moves the atoms mostly perpendicular to c.", "The spectrum has no gap wider than 6 cm⁻¹.", "The forces are those of its calculated antiferromagnetic order at 0 K.", "The remaining notes are on the crystal's structure and ground state.", "The crystal lies 112 meV per atom above another structure of this formula, a measured one (COD 1531189) in space group Pnma.", "The magnetic order is undecided, since the lowest states are too close to rank with confidence.", "The gap depends on the order: in r²SCAN+U and on the same k-points, another state, with a net moment of 0.7 μB per formula unit, has a gap that is 0.09 eV narrower.", "In its magnetic order, a distortion shifts atoms by up to 0.02 Å, which is averaged out in the structure that is given."]}, "run_times": {"this_property": ["r²SCAN+U single point, 406 runs (spin-polarised): from 42 s (30 atoms, 64 k-points) to 4.4 min (60 atoms, 32 k-points) on 16 vCPUs, summing to 12 h.", "PBEsol+U single point, 4 runs (30 atoms, spin-polarised): from 22 s (32 k-points) to 63 s (128 k-points) on 16 vCPUs (AMD EPYC), summing to 2.7 min.", "PBEsol+U search for the lowest filling of the orbitals (30 atoms, 9 k-points, spin-polarised, light settings): 2.1 min on 4 vCPUs (AMD EPYC).", "PBEsol+U relaxation (30 atoms, 50 k-points, spin-polarised, 7 steps): 66 s on 16 vCPUs (AMD EPYC).", "PBEsol+U single point with band energies, 3 runs (30 atoms, 96 k-points, spin-polarised): from 85 s (bands at 45 k-points) to 2.0 min (bands at 208 k-points) on 16 vCPUs, summing to 5.0 min.", "PBEsol+U DFPT permittivity and Born charges with their ground state (30 atoms, 60 k-points, further k-points of its own for the field's response, spin-polarised): 6.4 min on 16 vCPUs (AMD EPYC).", "phonopy, phonon spectrum and thermal properties from given force constants (30 atoms): 9 s on 4 vCPUs (AMD EPYC).", "phonopy, phonon density of states from given force constants (30 atoms): 4 s on 4 vCPUs (AMD EPYC).", "phonopy, phonon dispersion from given force constants (30 atoms): 2 s on 4 vCPUs (AMD EPYC).", "Together these used 195 vCPU-hours."]}}